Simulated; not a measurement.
{"material": "amorphous Si₃N₄ on InAs", "family": "amorphous insulators on silicon, germanium and other cubic channels", "design": {"channel": "InAs", "host": "Si", "guest": null, "share": 0.1, "nitrogen": 1}, "what": "one periodic stack of amorphous Si₃N₄ and InAs(001), with two interfaces", "formula": "In48As40N124Si87", "method": "A stack is periodic, with two abrupt interfaces on InAs(001), and has no native oxide, interlayer, hydrogen or fixed charge. Both of the channel's faces end in In. The insulator has just enough extra anions to take the electrons of the faces' cut bonds. The insulator was melted and quenched between the faces by the learned potential PET-MAD, with every mass set to 25 u, under restraints that keep the channel whole, its back bonds free of anions, the anions apart and the film unpolarised. Then r²SCAN relaxed it for up to about eight steps at one k-point, with the channel's inner planes held, and lined up the two sides by the potentials at their atoms. The insulator's edges are medians over 4 cells of the glass alone, which PET-MAD quenched and r²SCAN relaxed. They are from PBE0 with 1/ε∞ of exact exchange, in one snapshot of PET-MAD's zero-point and 300 K vibrations. The channel's edges are HSE06's at r²SCAN's lattice, with the valence edge raised as spin–orbit coupling raises r²SCAN's. The code is our DFT code, but for the channel's lattice and spin–orbit shift and the glass's ε∞, which are VASP's.", "check_against_measurements": {"summary": "This method failed its check, against internal photoemission from one group on 12 channels and photoemission from seven groups on silicon. Between channels, a change in the insulator's conduction edge over the channel's valence edge was 0.68 eV off (root mean square), where 0.5 was allowed and predicting no change gives 0.70. A change of insulator was 0.69 eV off for electrons, against 0.64, and 0.87 for holes, against 0.92. Without silica, both were about twice as far off as predicting no change. Against internal photoemission, the conduction edges of insulators other than silica lay 0.5 eV too low on silicon, on average, and 0.5 eV too high on germanium. Barriers for holes were 0.7 eV too high on average, and Al₂O₃'s and HfO₂'s on silicon 0.9 to 2.3 eV too high. Nine of the alloy channels weren't compared, SiGe among them. The channel's gap, which the barrier for electrons subtracts, is unchecked, as are the density, the permittivity and the bonds.", "properties": {}}, "caveats": ["The potential feels no long-range field, and it sets where the ions near the interface end up, and so the interface's dipole. Melting eight pairs again in r²SCAN moved their mean barriers by up to 0.7 eV, and the standard errors leave that out.", "A stack has a gap if r²SCAN gives it over 0.3 eV at its one k-point. The others are averaged in, and the mean is unsound if they are the majority.", "By our own rule, a cell is partly crystallised if its cations' strongest Bragg peak is over half a perfect crystal's. Glassy ones have 0.15 to 0.4 of it, and some lie between.", "The hybrid's gaps of these glasses can miss those of real films by about 2 eV either way. Silica's is 9.9 eV against a measured 8.9 (Afanas'ev and Stesmans, 2000)."], "this_stack": {"electron_barrier_ev": 3.173, "hole_barrier_ev": 1.246, "r2scan_gap_at_one_k_point_ev": 0.049}, "mean_of_all_stacks": {"electron_barrier_ev": 3.179, "hole_barrier_ev": 1.24, "percent_with_a_gap": 50.0}, "partly_crystallised": false, "strongest_bragg_peak_of_the_cations": 0.139, "mean_atom_of_the_channel_faces": {"bonds_to_insulator_anions": 1.875, "bonds_to_insulator_cations": 0.312, "bonds_along_the_face": 0.25, "share_with_under_four_bonds": 0.25}, "largest_force_left_ev_angstrom": 0.094, "quench_ps": 13.8, "structure_from_learned_potential": {"lattice_angstrom": [[12.219, 0.0, 0.0], [0.0, 12.219, 0.0], [0.0, 0.0, 33.995]], "sites_fractional": [["In", 0.0471, 0.0526, 0.4538], ["In", 0.2843, 0.2729, 0.4292], ["In", 0.0522, 0.5651, 0.441], ["In", 0.322, 0.7862, 0.4393], ["In", 0.4514, 0.9783, 0.4357], ["In", 0.7578, 0.2114, 0.4584], ["In", 0.5541, 0.5324, 0.453], ["In", 0.6992, 0.7284, 0.4617], ["As", 0.1272, 0.3958, 0.4001], ["As", 0.3803, 0.128, 0.3874], ["As", 0.0985, 0.8581, 0.4152], ["As", 0.4023, 0.6131, 0.4029], ["As", 0.6409, 0.363, 0.4132], ["As", 0.8889, 0.1206, 0.4041], ["As", 0.6274, 0.8799, 0.4075], ["As", 0.8663, 0.6374, 0.4108], ["In", 0.0011, 0.2561, 0.3592], ["In", 0.2364, 0.9841, 0.3598], ["In", 0.9902, 0.7458, 0.3594], ["In", 0.2607, 0.5099, 0.3573], ["In", 0.5192, 0.2658, 0.3576], ["In", 0.754, 0.0003, 0.3607], ["In", 0.5102, 0.7557, 0.3589], ["In", 0.7568, 0.4979, 0.3635], ["As", 0.125, 0.125, 0.3145], ["As", 0.375, 0.375, 0.3145], ["As", 0.125, 0.625, 0.3145], ["As", 0.375, 0.875, 0.3145], ["As", 0.625, 0.125, 0.3145], ["As", 0.875, 0.375, 0.3145], ["As", 0.625, 0.625, 0.3145], ["As", 0.875, 0.875, 0.3145], ["In", 0.0, 0.0, 0.2696], ["In", 0.25, 0.25, 0.2696], ["In", 0.0, 0.5, 0.2696], ["In", 0.25, 0.75, 0.2696], ["In", 0.5, 0.0, 0.2696], ["In", 0.75, 0.25, 0.2696], ["In", 0.5, 0.5, 0.2696], ["In", 0.75, 0.75, 0.2696], ["As", 0.125, 0.375, 0.2246], ["As", 0.375, 0.125, 0.2246], ["As", 0.125, 0.875, 0.2246], ["As", 0.375, 0.625, 0.2246], ["As", 0.625, 0.375, 0.2246], ["As", 0.875, 0.125, 0.2246], ["As", 0.625, 0.875, 0.2246], ["As", 0.875, 0.625, 0.2246], ["In", 0.0, 0.25, 0.1797], ["In", 0.25, 0.0, 0.1797], ["In", 0.0, 0.75, 0.1797], ["In", 0.25, 0.5, 0.1797], ["In", 0.5, 0.25, 0.1797], ["In", 0.75, 0.0, 0.1797], ["In", 0.5, 0.75, 0.1797], ["In", 0.75, 0.5, 0.1797], ["As", 0.125, 0.125, 0.1348], ["As", 0.375, 0.375, 0.1348], ["As", 0.125, 0.625, 0.1348], ["As", 0.375, 0.875, 0.1348], ["As", 0.625, 0.125, 0.1348], ["As", 0.875, 0.375, 0.1348], ["As", 0.625, 0.625, 0.1348], ["As", 0.875, 0.875, 0.1348], ["In", 0.0026, 0.0001, 0.0852], ["In", 0.2401, 0.255, 0.0918], ["In", 0.9866, 0.5161, 0.0879], ["In", 0.2372, 0.7626, 0.0906], ["In", 0.4996, 0.0001, 0.0911], ["In", 0.7532, 0.2448, 0.0874], ["In", 0.5027, 0.4972, 0.092], ["In", 0.7544, 0.7521, 0.0891], ["As", 0.0973, 0.3667, 0.0479], ["As", 0.366, 0.1268, 0.0511], ["As", 0.1188, 0.866, 0.0402], ["As", 0.3671, 0.6252, 0.0512], ["As", 0.6338, 0.3863, 0.046], ["As", 0.8877, 0.1381, 0.0391], ["As", 0.6412, 0.8974, 0.0468], ["As", 0.8815, 0.6501, 0.0383], ["In", 0.9967, 0.2814, 0.9801], ["In", 0.2483, 0.9999, 0.9991], ["In", 0.9072, 0.7998, 0.9588], ["In", 0.2569, 0.4675, 0.0173], ["In", 0.4801, 0.2736, 0.0128], ["In", 0.8341, 0.018, 0.9761], ["In", 0.5442, 0.7236, 0.0251], ["In", 0.7602, 0.5124, 0.9968], ["N", 0.2669, 0.7055, 0.6876], ["Si", 0.5055, 0.1521, 0.6052], ["Si", 0.8382, 0.5744, 0.8284], ["Si", 0.1365, 0.4933, 0.5302], ["Si", 0.4741, 0.3786, 0.6011], ["Si", 0.4836, 0.2402, 0.9252], ["Si", 0.4599, 0.0153, 0.5275], ["N", 0.1618, 0.4956, 0.6535], ["Si", 0.4973, 0.8282, 0.5532], ["Si", 0.2531, 0.6637, 0.8151], ["Si", 0.2462, 0.2502, 0.9534], ["N", 0.5209, 0.5081, 0.5891], ["Si", 0.4136, 0.9725, 0.7081], ["Si", 0.4074, 0.1521, 0.7411], ["Si", 0.6055, 0.4426, 0.8958], ["Si", 0.6115, 0.6444, 0.6923], ["Si", 0.3764, 0.4185, 0.5191], ["Si", 0.8989, 0.7882, 0.5207], ["Si", 0.9652, 0.1224, 0.7326], ["N", 0.0235, 0.9297, 0.7997], ["N", 0.6149, 0.5806, 0.9062], ["Si", 0.448, 0.8116, 0.6376], ["N", 0.2403, 0.2849, 0.6732], ["Si", 0.3246, 0.6419, 0.5493], ["N", 0.7483, 0.7725, 0.9233], ["Si", 0.1939, 0.2707, 0.504], ["Si", 0.5659, 0.2808, 0.7639], ["Si", 0.4456, 0.6203, 0.7709], ["N", 0.0868, 0.5012, 0.5795], ["N", 0.6086, 0.0848, 0.6268], ["Si", 0.2017, 0.7716, 0.6463], ["N", 0.6725, 0.7622, 0.7079], ["Si", 0.9688, 0.7014, 0.5974], ["N", 0.7296, 0.9083, 0.6463], ["Si", 0.8883, 0.1345, 0.5211], ["N", 0.8139, 0.2107, 0.6205], ["N", 0.6974, 0.0291, 0.8021], ["Si", 0.1537, 0.9771, 0.6926], ["N", 0.1564, 0.8734, 0.8729], ["N", 0.8145, 0.4359, 0.826], ["Si", 0.6355, 0.0542, 0.7552], ["N", 0.903, 0.1141, 0.7783], ["N", 0.4979, 0.8895, 0.678], ["N", 0.124, 0.1383, 0.8103], ["N", 0.2793, 0.5214, 0.5281], ["Si", 0.6821, 0.2249, 0.6364], ["Si", 0.1131, 0.2214, 0.6792], ["N", 0.7452, 0.951, 0.5753], ["N", 0.3362, 0.3619, 0.975], ["N", 0.7846, 0.8414, 0.5028], ["N", 0.9529, 0.6058, 0.6874], ["N", 0.2347, 0.7453, 0.5371], ["Si", 0.3552, 0.3977, 0.7508], ["N", 0.0937, 0.7749, 0.7347], ["N", 0.5187, 0.7865, 0.9324], ["N", 0.4164, 0.9652, 0.9682], ["Si", 0.1305, 0.7272, 0.5015], ["N", 0.1398, 0.3289, 0.9399], ["N", 0.2964, 0.128, 0.8487], ["N", 0.7073, 0.5678, 0.6718], ["N", 0.9185, 0.4282, 0.6473], ["Si", 0.258, 0.0593, 0.8071], ["Si", 0.9526, 0.169, 0.8921], ["N", 0.1769, 0.0941, 0.6665], ["Si", 0.7703, 0.2671, 0.7218], ["Si", 0.3863, 0.1013, 0.8847], ["N", 0.1735, 0.1428, 0.9735], ["N", 0.0845, 0.1972, 0.729], ["Si", 0.8373, 0.5575, 0.6604], ["Si", 0.7385, 0.6481, 0.8998], ["N", 0.9532, 0.2063, 0.5603], ["Si", 0.2598, 0.0797, 0.4953], ["N", 0.0354, 0.7303, 0.9213], ["Si", 0.125, 0.8635, 0.8244], ["Si", 0.9413, 0.1633, 0.6079], ["Si", 0.1622, 0.4019, 0.812], ["N", 0.4988, 0.4835, 0.5089], ["Si", 0.6419, 0.9551, 0.6105], ["Si", 0.0488, 0.9247, 0.6146], ["N", 0.1862, 0.9641, 0.4941], ["Si", 0.7953, 0.3343, 0.8607], ["N", 0.6138, 0.618, 0.9847], ["Si", 0.8813, 0.4309, 0.9195], ["Si", 0.0586, 0.6118, 0.8091], ["N", 0.2752, 0.913, 0.717], ["N", 0.0867, 0.5939, 0.5004], ["N", 0.7347, 0.3941, 0.9005], ["N", 0.4747, 0.1264, 0.5564], ["Si", 0.1457, 0.4179, 0.9019], ["N", 0.8763, 0.1914, 0.7036], ["N", 0.3971, 0.0611, 0.4861], ["Si", 0.7489, 0.8247, 0.7449], ["N", 0.412, 0.4859, 0.7842], ["N", 0.9627, 0.6187, 0.845], ["N", 0.3473, 0.1945, 0.9226], ["N", 0.1376, 0.9309, 0.5739], ["Si", 0.1721, 0.2203, 0.7666], ["Si", 0.4252, 0.5617, 0.6196], ["Si", 0.3972, 0.8675, 0.9324], ["N", 0.3887, 0.1044, 0.6923], ["N", 0.3213, 0.6974, 0.7698], ["N", 0.0913, 0.3618, 0.5179], ["N", 0.6669, 0.1942, 0.7449], ["N", 0.6925, 0.5906, 0.5412], ["N", 0.723, 0.2295, 0.8385], ["Si", 0.9804, 0.4206, 0.7548], ["Si", 0.0049, 0.8803, 0.7502], ["Si", 0.5337, 0.0388, 0.9646], ["N", 0.4697, 0.6637, 0.6523], ["N", 0.3071, 0.3405, 0.4859], ["N", 0.7015, 0.9551, 0.7273], ["N", 0.2595, 0.9203, 0.8134], ["N", 0.0937, 0.1349, 0.8911], ["N", 0.9097, 0.3004, 0.8875], ["N", 0.852, 0.5793, 0.915], ["N", 0.0113, 0.2359, 0.6443], ["Si", 0.5363, 0.4701, 0.8083], ["N", 0.3123, 0.8215, 0.6177], ["N", 0.5159, 0.1706, 0.8821], ["Si", 0.8759, 0.2778, 0.6607], ["N", 0.3042, 0.6034, 0.5985], ["N", 0.9385, 0.831, 0.6079], ["N", 0.9086, 0.6769, 0.5486], ["Si", 0.1742, 0.1976, 0.8575], ["N", 0.8901, 0.7955, 0.7425], ["N", 0.6221, 0.409, 0.7731], ["Si", 0.2769, 0.4179, 0.6687], ["Si", 0.5578, 0.5662, 0.5451], ["N", 0.4937, 0.0339, 0.7476], ["N", 0.1209, 0.9423, 0.9482], ["Si", 0.9815, 0.6158, 0.8976], ["Si", 0.6424, 0.8527, 0.9303], ["N", 0.5608, 0.395, 0.8501], ["Si", 0.7967, 0.1243, 0.817], ["Si", 0.0904, 0.0752, 0.9387], ["N", 0.2606, 0.507, 0.9083], ["Si", 0.952, 0.3251, 0.5314], ["N", 0.029, 0.821, 0.5125], ["N", 0.5134, 0.2119, 0.8017], ["Si", 0.7172, 0.9564, 0.525], ["N", 0.8788, 0.5931, 0.6101], ["N", 0.7572, 0.0848, 0.5082], ["N", 0.2801, 0.7779, 0.93], ["N", 0.6512, 0.978, 0.9501], ["Si", 0.172, 0.5691, 0.6114], ["N", 0.8876, 0.4382, 0.5556], ["N", 0.3815, 0.9097, 0.5482], ["N", 0.4131, 0.5934, 0.9388], ["N", 0.7283, 0.3068, 0.6756], ["N", 0.2421, 0.3419, 0.7746], ["Si", 0.1395, 0.8288, 0.9203], ["Si", 0.6759, 0.6728, 0.807], ["Si", 0.0819, 0.9497, 0.5259], ["Si", 0.3118, 0.647, 0.9067], ["N", 0.0402, 0.362, 0.7939], ["N", 0.3914, 0.4347, 0.6388], ["N", 0.3197, 0.7125, 0.8581], ["N", 0.1065, 0.6929, 0.6165], ["N", 0.9957, 0.5733, 0.7652], ["Si", 0.2645, 0.862, 0.5693], ["N", 0.3907, 0.3378, 0.562], ["N", 0.1773, 0.1719, 0.4664], ["Si", 0.6772, 0.9084, 0.8271], ["N", 0.1533, 0.7432, 0.4489], ["N", 0.9044, 0.0927, 0.8509], ["Si", 0.2386, 0.775, 0.7319], ["Si", 0.5752, 0.2439, 0.8429], ["N", 0.548, 0.6171, 0.8063], ["N", 0.2449, 0.1699, 0.5364], ["N", 0.0501, 0.4001, 0.7132], ["Si", 0.3774, 0.6151, 0.6955], ["Si", 0.8387, 0.929, 0.6132], ["N", 0.9478, 0.0245, 0.6154], ["N", 0.8748, 0.4012, 0.9684], ["N", 0.4435, 0.291, 0.7362], ["N", 0.2852, 0.1276, 0.7647], ["Si", 0.6479, 0.8876, 0.6871], ["Si", 0.3782, 0.4559, 0.9359], ["Si", 0.9557, 0.469, 0.5983], ["N", 0.3831, 0.9497, 0.8888], ["Si", 0.2948, 0.8661, 0.8609], ["N", 0.1304, 0.7321, 0.8106], ["Si", 0.3529, 0.2022, 0.5651], ["N", 0.4946, 0.6304, 0.7235], ["N", 0.0288, 0.9928, 0.7209], ["N", 0.574, 0.9248, 0.5234], ["Si", 0.8162, 0.5704, 0.5576], ["N", 0.8363, 0.3797, 0.7469], ["Si", 0.995, 0.0663, 0.8124], ["N", 0.769, 0.5917, 0.7815], ["N", 0.1762, 0.3383, 0.8582], ["N", 0.6892, 0.8073, 0.7912], ["N", 0.8913, 0.2575, 0.4933], ["N", 0.3649, 0.1669, 0.615], ["Si", 0.7555, 0.4493, 0.779], ["Si", 0.5428, 0.6419, 0.943], ["N", 0.4986, 0.3826, 0.9246], ["Si", 0.0358, 0.487, 0.6781], ["N", 0.5665, 0.2793, 0.6127], ["N", 0.0249, 0.4855, 0.905], ["Si", 0.301, 0.1602, 0.6596], ["N", 0.5419, 0.1757, 0.9653], ["N", 0.9786, 0.0324, 0.5124], ["N", 0.5408, 0.8537, 0.6015], ["N", 0.4657, 0.6883, 0.5451], ["N", 0.1811, 0.5404, 0.8176], ["Si", 0.9775, 0.6784, 0.7314], ["N", 0.9494, 0.12, 0.9413], ["N", 0.1215, 0.8834, 0.6558], ["N", 0.744, 0.6584, 0.8503], ["N", 0.3242, 0.486, 0.7102]]}, "structure_after_r2scan": {"lattice_angstrom": [[12.219, 0.0, 0.0], [0.0, 12.219, 0.0], [0.0, 0.0, 33.995]], "sites_fractional": [["In", 0.0328, 0.0407, 0.4481], ["In", 0.2752, 0.2611, 0.426], ["In", 0.0467, 0.5512, 0.4382], ["In", 0.3066, 0.8053, 0.4723], ["In", 0.4855, 0.014, 0.4283], ["In", 0.7526, 0.1965, 0.4585], ["In", 0.5397, 0.5268, 0.4517], ["In", 0.6938, 0.7056, 0.4641], ["As", 0.1285, 0.3911, 0.3975], ["As", 0.3729, 0.1276, 0.3807], ["As", 0.0951, 0.8438, 0.4161], ["As", 0.3894, 0.6489, 0.4133], ["As", 0.6375, 0.3607, 0.4129], ["As", 0.8811, 0.12, 0.4011], ["As", 0.6352, 0.8762, 0.4096], ["As", 0.8629, 0.6307, 0.4107], ["In", 0.9996, 0.2539, 0.3578], ["In", 0.2272, 0.9696, 0.361], ["In", 0.9858, 0.74, 0.3594], ["In", 0.2644, 0.5196, 0.3597], ["In", 0.5208, 0.2688, 0.3566], ["In", 0.7495, 0.9961, 0.359], ["In", 0.5081, 0.7591, 0.3605], ["In", 0.7545, 0.4958, 0.363], ["As", 0.125, 0.125, 0.3145], ["As", 0.375, 0.375, 0.3145], ["As", 0.125, 0.625, 0.3145], ["As", 0.375, 0.875, 0.3145], ["As", 0.625, 0.125, 0.3145], ["As", 0.875, 0.375, 0.3145], ["As", 0.625, 0.625, 0.3145], ["As", 0.875, 0.875, 0.3145], ["In", 0.0, 0.0, 0.2696], ["In", 0.25, 0.25, 0.2696], ["In", 0.0, 0.5, 0.2696], ["In", 0.25, 0.75, 0.2696], ["In", 0.5, 0.0, 0.2696], ["In", 0.75, 0.25, 0.2696], ["In", 0.5, 0.5, 0.2696], ["In", 0.75, 0.75, 0.2696], ["As", 0.125, 0.375, 0.2246], ["As", 0.375, 0.125, 0.2246], ["As", 0.125, 0.875, 0.2246], ["As", 0.375, 0.625, 0.2246], ["As", 0.625, 0.375, 0.2246], ["As", 0.875, 0.125, 0.2246], ["As", 0.625, 0.875, 0.2246], ["As", 0.875, 0.625, 0.2246], ["In", 0.0, 0.25, 0.1797], ["In", 0.25, 0.0, 0.1797], ["In", 0.0, 0.75, 0.1797], ["In", 0.25, 0.5, 0.1797], ["In", 0.5, 0.25, 0.1797], ["In", 0.75, 0.0, 0.1797], ["In", 0.5, 0.75, 0.1797], ["In", 0.75, 0.5, 0.1797], ["As", 0.125, 0.125, 0.1348], ["As", 0.375, 0.375, 0.1348], ["As", 0.125, 0.625, 0.1348], ["As", 0.375, 0.875, 0.1348], ["As", 0.625, 0.125, 0.1348], ["As", 0.875, 0.375, 0.1348], ["As", 0.625, 0.625, 0.1348], ["As", 0.875, 0.875, 0.1348], ["In", 0.9979, 0.0025, 0.0859], ["In", 0.2406, 0.2537, 0.0912], ["In", 0.9887, 0.5125, 0.0873], ["In", 0.2432, 0.7544, 0.0908], ["In", 0.5019, 0.9978, 0.0905], ["In", 0.753, 0.2433, 0.0869], ["In", 0.5015, 0.4979, 0.0907], ["In", 0.7564, 0.7508, 0.0876], ["As", 0.0938, 0.3599, 0.0462], ["As", 0.3599, 0.1168, 0.0508], ["As", 0.1201, 0.866, 0.0436], ["As", 0.3661, 0.6219, 0.0473], ["As", 0.6292, 0.3795, 0.0449], ["As", 0.8824, 0.1323, 0.0373], ["As", 0.6426, 0.8963, 0.0447], ["As", 0.8867, 0.6474, 0.0364], ["In", 0.9954, 0.2659, 0.9788], ["In", 0.2469, 0.9866, 0.9964], ["In", 0.8985, 0.7842, 0.9571], ["In", 0.2523, 0.462, 0.0147], ["In", 0.4737, 0.263, 0.0119], ["In", 0.8291, 0.0023, 0.975], ["In", 0.5442, 0.7228, 0.0222], ["In", 0.7564, 0.5033, 0.9956], ["N", 0.2636, 0.6831, 0.6857], ["Si", 0.5031, 0.1258, 0.6017], ["Si", 0.834, 0.5568, 0.8267], ["Si", 0.132, 0.4668, 0.5283], ["Si", 0.4692, 0.3532, 0.5986], ["Si", 0.4796, 0.2247, 0.9247], ["Si", 0.4596, 0.9854, 0.524], ["N", 0.1581, 0.4715, 0.6519], ["Si", 0.4978, 0.8003, 0.5514], ["Si", 0.2494, 0.6468, 0.8136], ["Si", 0.2424, 0.2367, 0.9524], ["N", 0.5164, 0.4828, 0.5868], ["Si", 0.4109, 0.9492, 0.7056], ["Si", 0.4029, 0.129, 0.7376], ["Si", 0.6005, 0.4267, 0.8947], ["Si", 0.6128, 0.6201, 0.6933], ["Si", 0.3727, 0.3931, 0.5168], ["Si", 0.8953, 0.763, 0.5205], ["Si", 0.962, 0.1032, 0.7304], ["N", 0.0212, 0.9131, 0.798], ["N", 0.6107, 0.5641, 0.9056], ["Si", 0.4447, 0.7854, 0.6357], ["N", 0.2377, 0.26, 0.6702], ["Si", 0.3217, 0.6143, 0.5466], ["N", 0.7422, 0.757, 0.9218], ["Si", 0.1912, 0.2446, 0.5014], ["Si", 0.5628, 0.2606, 0.7624], ["Si", 0.4403, 0.6007, 0.7689], ["N", 0.0835, 0.4741, 0.5779], ["N", 0.6053, 0.0606, 0.6245], ["Si", 0.1983, 0.7474, 0.644], ["N", 0.671, 0.7399, 0.7072], ["Si", 0.9653, 0.6756, 0.5953], ["N", 0.7264, 0.8831, 0.6447], ["Si", 0.8892, 0.1099, 0.5189], ["N", 0.8113, 0.1868, 0.6185], ["N", 0.6954, 0.0112, 0.8], ["Si", 0.1504, 0.9524, 0.6901], ["N", 0.1516, 0.8562, 0.8717], ["N", 0.8122, 0.4165, 0.8243], ["Si", 0.6328, 0.0346, 0.753], ["N", 0.9004, 0.0961, 0.7764], ["N", 0.4946, 0.8649, 0.6761], ["N", 0.1218, 0.1215, 0.8084], ["N", 0.2743, 0.4954, 0.5254], ["Si", 0.6787, 0.2011, 0.6336], ["Si", 0.1118, 0.194, 0.6758], ["N", 0.7422, 0.9263, 0.5741], ["N", 0.3317, 0.3484, 0.9744], ["N", 0.7836, 0.819, 0.5027], ["N", 0.9503, 0.5852, 0.6857], ["N", 0.2344, 0.7211, 0.5324], ["Si", 0.3487, 0.3783, 0.749], ["N", 0.0904, 0.7559, 0.7329], ["N", 0.5139, 0.7712, 0.9315], ["N", 0.4118, 0.9495, 0.9676], ["Si", 0.1181, 0.6986, 0.5], ["N", 0.1355, 0.3146, 0.9385], ["N", 0.2938, 0.113, 0.8472], ["N", 0.7056, 0.5423, 0.672], ["N", 0.9163, 0.405, 0.6471], ["Si", 0.2559, 0.0417, 0.8061], ["Si", 0.9505, 0.1524, 0.8909], ["N", 0.1753, 0.069, 0.664], ["Si", 0.7658, 0.2491, 0.7194], ["Si", 0.382, 0.0858, 0.8838], ["N", 0.1689, 0.1297, 0.9727], ["N", 0.0819, 0.1793, 0.7263], ["Si", 0.8354, 0.5344, 0.6592], ["Si", 0.733, 0.6326, 0.8982], ["N", 0.9522, 0.1806, 0.5586], ["Si", 0.2578, 0.0559, 0.4908], ["N", 0.0298, 0.7151, 0.9208], ["Si", 0.1221, 0.8467, 0.8229], ["Si", 0.938, 0.1386, 0.6059], ["Si", 0.1572, 0.3855, 0.8106], ["N", 0.4943, 0.4595, 0.5067], ["Si", 0.6386, 0.9298, 0.6089], ["Si", 0.0458, 0.9, 0.6121], ["N", 0.1946, 0.9337, 0.4932], ["Si", 0.7924, 0.316, 0.8595], ["N", 0.6107, 0.6075, 0.9841], ["Si", 0.8771, 0.4158, 0.9177], ["Si", 0.0544, 0.5954, 0.8076], ["N", 0.2726, 0.8911, 0.7143], ["N", 0.078, 0.5666, 0.4989], ["N", 0.7313, 0.3788, 0.8989], ["N", 0.4707, 0.0975, 0.5526], ["Si", 0.142, 0.4028, 0.9004], ["N", 0.8731, 0.1737, 0.702], ["N", 0.3943, 0.0198, 0.4806], ["Si", 0.7459, 0.8056, 0.7437], ["N", 0.4068, 0.4659, 0.7824], ["N", 0.9588, 0.6, 0.844], ["N", 0.343, 0.1792, 0.922], ["N", 0.1362, 0.9068, 0.5715], ["Si", 0.1721, 0.1965, 0.7639], ["Si", 0.4201, 0.5372, 0.617], ["Si", 0.3924, 0.8519, 0.9312], ["N", 0.3862, 0.0816, 0.6894], ["N", 0.3174, 0.6788, 0.768], ["N", 0.0895, 0.3345, 0.5164], ["N", 0.6631, 0.1753, 0.7428], ["N", 0.6896, 0.5652, 0.539], ["N", 0.7207, 0.2105, 0.8379], ["Si", 0.971, 0.4085, 0.7539], ["Si", 0.0024, 0.8622, 0.7487], ["Si", 0.5292, 0.0238, 0.9637], ["N", 0.4613, 0.6398, 0.6496], ["N", 0.305, 0.3131, 0.4839], ["N", 0.6969, 0.9341, 0.7255], ["N", 0.2565, 0.9034, 0.8127], ["N", 0.0917, 0.1201, 0.8901], ["N", 0.9054, 0.2842, 0.8875], ["N", 0.8469, 0.5641, 0.9139], ["N", 0.0076, 0.2116, 0.6424], ["Si", 0.5306, 0.4516, 0.8069], ["N", 0.3095, 0.7984, 0.6153], ["N", 0.5116, 0.1559, 0.8815], ["Si", 0.8723, 0.2551, 0.6586], ["N", 0.2992, 0.579, 0.5956], ["N", 0.9356, 0.8059, 0.6053], ["N", 0.9047, 0.6498, 0.5471], ["Si", 0.1715, 0.1815, 0.8559], ["N", 0.8874, 0.7777, 0.7412], ["N", 0.6163, 0.3891, 0.7721], ["Si", 0.2732, 0.3937, 0.6664], ["Si", 0.5548, 0.5395, 0.5429], ["N", 0.4909, 0.0137, 0.7449], ["N", 0.1207, 0.9273, 0.9475], ["Si", 0.9762, 0.6012, 0.8965], ["Si", 0.6367, 0.8383, 0.9282], ["N", 0.557, 0.3776, 0.8488], ["Si", 0.7942, 0.1063, 0.8152], ["Si", 0.0876, 0.06, 0.9376], ["N", 0.2571, 0.491, 0.9071], ["Si", 0.9505, 0.2999, 0.5303], ["N", 0.0251, 0.7973, 0.5132], ["N", 0.5165, 0.1894, 0.8009], ["Si", 0.7166, 0.9323, 0.5239], ["N", 0.874, 0.5677, 0.6087], ["N", 0.7584, 0.0596, 0.5069], ["N", 0.2757, 0.7617, 0.9285], ["N", 0.6454, 0.9634, 0.9477], ["Si", 0.1682, 0.5435, 0.6094], ["N", 0.8838, 0.4118, 0.5549], ["N", 0.3791, 0.8777, 0.5431], ["N", 0.4091, 0.5774, 0.938], ["N", 0.7224, 0.2831, 0.6729], ["N", 0.2345, 0.3214, 0.7732], ["Si", 0.135, 0.8133, 0.9192], ["Si", 0.6703, 0.6548, 0.8056], ["Si", 0.0819, 0.925, 0.5231], ["Si", 0.3087, 0.631, 0.9054], ["N", 0.031, 0.3521, 0.7938], ["N", 0.3861, 0.4098, 0.6359], ["N", 0.3149, 0.6954, 0.8569], ["N", 0.1034, 0.6682, 0.6137], ["N", 0.9879, 0.5587, 0.7642], ["Si", 0.2618, 0.8371, 0.5678], ["N", 0.3872, 0.3109, 0.5592], ["N", 0.175, 0.1461, 0.4627], ["Si", 0.6703, 0.891, 0.8255], ["N", 0.1462, 0.7265, 0.4492], ["N", 0.9031, 0.0784, 0.8491], ["Si", 0.2355, 0.7541, 0.7297], ["Si", 0.5738, 0.227, 0.8426], ["N", 0.5426, 0.5979, 0.8046], ["N", 0.2438, 0.1413, 0.5325], ["N", 0.0493, 0.3857, 0.7147], ["Si", 0.375, 0.5933, 0.6928], ["Si", 0.8358, 0.9039, 0.6116], ["N", 0.9448, 0.9994, 0.6133], ["N", 0.87, 0.388, 0.9674], ["N", 0.4373, 0.2684, 0.7369], ["N", 0.2829, 0.1058, 0.7628], ["Si", 0.6442, 0.8641, 0.6855], ["Si", 0.3741, 0.4401, 0.9349], ["Si", 0.9532, 0.4435, 0.5973], ["N", 0.377, 0.9345, 0.8882], ["Si", 0.2909, 0.8491, 0.8602], ["N", 0.1265, 0.7152, 0.8094], ["Si", 0.3501, 0.1753, 0.5617], ["N", 0.4911, 0.6084, 0.7216], ["N", 0.0268, 0.9739, 0.719], ["N", 0.5737, 0.8978, 0.5219], ["Si", 0.8129, 0.5436, 0.5563], ["N", 0.83, 0.3623, 0.7449], ["Si", 0.9925, 0.0492, 0.8105], ["N", 0.762, 0.5719, 0.7805], ["N", 0.1702, 0.3226, 0.8566], ["N", 0.6843, 0.7892, 0.7898], ["N", 0.8899, 0.2339, 0.492], ["N", 0.3621, 0.1388, 0.6115], ["Si", 0.7493, 0.43, 0.7774], ["Si", 0.5385, 0.6272, 0.942], ["N", 0.4946, 0.367, 0.9237], ["Si", 0.0334, 0.4652, 0.6773], ["N", 0.5627, 0.2537, 0.6094], ["N", 0.0203, 0.4706, 0.9048], ["Si", 0.2986, 0.1356, 0.6563], ["N", 0.5359, 0.1611, 0.9654], ["N", 0.9857, 0.0136, 0.5082], ["N", 0.537, 0.8285, 0.5995], ["N", 0.4628, 0.662, 0.5428], ["N", 0.177, 0.5237, 0.8154], ["Si", 0.9741, 0.6618, 0.7292], ["N", 0.9465, 0.1028, 0.9399], ["N", 0.1178, 0.859, 0.6534], ["N", 0.7395, 0.6405, 0.8488], ["N", 0.3226, 0.4625, 0.7076]]}, "definitions": "The barrier for holes is the channel's valence edge less the insulator's, and that for electrons is the insulator's conduction edge less the channel's. By our own rule, the glass's valence edge passes over one filled level for every 20 anions, which in oxides usually puts it 0.2 to 0.7 eV under the highest, and with nitrogen can put it further. Its conduction edge passes over up to as many empty levels that are spread over fewer than ten atoms.", "run_times": ["r²SCAN and HSE06 on the channel's crystal in our DFT code (8 atoms): 52 s on 16 vCPUs (AMD EPYC).", "melt, quench and vibrations of the glass with PET-MAD, 6 runs (133 atoms): 1,193 to 2,616 s each on 4 vCPUs (AMD EPYC, Intel Xeon).", "r²SCAN relaxation of the glass in our DFT code, 4 runs (133 atoms): 79 to 290 s each on 16 vCPUs (AMD EPYC, Intel Xeon).", "levels of the glass in our DFT code, once with HSE06 and twice with dielectric-dependent PBE0, 4 runs (133 atoms): 159 to 554 s each on 16 vCPUs (AMD EPYC).", "r²SCAN relaxation of the glass in our DFT code, with no result, 2 runs: 426 to 489 s each on 16 vCPUs (AMD EPYC, Intel Xeon).", "melt and quench of the insulator on the channel with PET-MAD, 10 runs (299 atoms): 813 to 1,585 s each on 16 vCPUs (Intel Xeon).", "r²SCAN relaxation of the stack in our DFT code, 10 runs (299 atoms): 333 to 717 s each on 16 vCPUs (AMD EPYC, Intel Xeon)."]}